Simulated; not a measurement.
{"formula": "V4WCr3", "space_group": "Pmmm", "property": "Bader charges", "method": {"name": "r²SCAN, with Bader's analysis of the density", "program": "our DFT code", "known_error": "In our tests on over 100 crystals, our DFT code's and VASP's mean charges of an element differed by 0.01 e in the median, and by about 0.3 e at most, in perchlorates, where our DFT code's match a calculation with all the electrons."}, "notes": ["Sites are numbered by element in the order of the structure's list, and are given only where an element's atoms differ by 0.05 e or more.", "A Bader charge is not an oxidation state: in a salt it's usually smaller, and in an alloy it also counts how the atoms share the space.", "Our own script averages the atoms' charges, and gives any maximum of the density on a bond between two like atoms of a non-metal or metalloid to those atoms.", "Electrons between the atoms, as in an electride, count as an atom's unless the density has a maximum there.", "The values leave out spin–orbit coupling.", "The remaining notes are on the crystal's structure and ground state.", "r²SCAN puts the magnetic metals Cr, Fe and Co too low in energy beside many of their compounds, so one that has been made can seem unstable, most of all where that element is among its competing phases.", "r²SCAN can give a metal moments that are too large, or that the real one lacks, and can choose the wrong order."], "structure": {"cell": {"a": 2.972, "b": 4.202, "c": 8.424}, "sites": [["V", "1a", 0, 0, 0], ["V", "1c", 0, 0, 0.5], ["V", "2r", 0, 0.5, 0.2604], ["W", "1f", 0.5, 0.5, 0], ["Cr", "1h", 0.5, 0.5, 0.5], ["Cr", "2s", 0.5, 0, 0.2565]], "relaxed_in": "r²SCAN", "starting_structure": "a calculated one from the Alexandria database"}, "values": {"mean_charges_e": {"V": 0.54, "W": -1.06, "Cr": -0.36}, "charges_of_unlike_sites_e": {"V1": 0.61, "V2": 0.47, "V3": 0.53, "Cr1": -0.46, "Cr2": -0.31}, "mean_basin_volumes_Å3": {"V": 11.1, "W": 19.4, "Cr": 13.8}}, "ground_state": {"method": "r²SCAN", "program": "our DFT code", "energy_above_hull_meV_per_atom": 56, "magnetic_order": "ferrimagnetic"}, "run_times": {"this_property": ["Our DFT code, r²SCAN single point with Bader charges (8 atoms, 840 k-points, spin-polarised): 43 s on 16 vCPUs (AMD EPYC)."]}}